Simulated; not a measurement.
{"formula": "Rb2VCl4F2", "space_group": "C2/m", "property": "effective masses", "method": {"name": "r²SCAN+U+rVV10 without spin–orbit coupling or phonons, as the bare bands' conductivity masses, averaged over each edge's carriers at 300 K", "program": "The DFT code and BoltzTraP2 26.3.1"}, "notes": ["A carrier's mass is the harmonic mean over directions.", "The distance to the next band is the least at one k-point, among the states within 0.1 eV of the edge.", "The moments are held in their order, which a real crystal may have lost at 300 K. Another order, even of nearly the same energy, can halve or double a heavy mass.", "Values are capped at 50 mₑ. A heavier mass is only rough, and the interpolation's noise can make it far too light.", "These masses can depend strongly on the U, and with the same U two codes differed by a quarter in one of our tests. Real carriers in such a crystal may hop as small polarons, which are left out.", "The remaining notes are on the crystal's structure and ground state.", "In our tests on five chlorides and bromides, the gap in r²SCAN with a U was up to 1.5 eV too narrow. We have tested no fluoride, whose gap may be several eV too narrow.", "r²SCAN+U+rVV10 can choose the wrong magnetic order, or give one to a crystal that really has none.", "A U can give moments to a compound with one d electron that really has none, as it does the metal SrVO₃, and VO₂, whose ions really pair."], "caution": "Some of these results are doubtful; see the notes after them.", "values": {"electron_mass_mₑ": 31, "electron_masses_by_direction_mₑ": {"along b": 18, "along a": 24, "normal to the ab plane": "over 50"}, "electron_density_of_states_mass_mₑ": 14, "effective_density_of_conduction_states_at_300_K_per_cm3": 1.3e+21, "distance_to_the_next_conduction_band_of_its_spin_eV": 0.0, "hole_mass_mₑ": 14, "hole_masses_by_direction_mₑ": {"along b": 9.3, "normal to the ab plane": 12, "along a": 48}, "hole_density_of_states_mass_mₑ": 11, "effective_density_of_valence_states_at_300_K_per_cm3": 8.7e+20, "distance_to_the_next_valence_band_of_its_spin_eV": 0.1}, "structure": {"cell": {"a": 8.958, "b": 9.88, "c": 6.651, "beta": 132.01}, "sites": [["Rb", "4g", 0, 0.2201, 0], ["V", "2c", 0, 0, 0.5], ["Cl", "4h", 0, 0.2383, 0.5], ["Cl", "4i", 0.2752, 0, 0.9692], ["F", "4i", 0.1622, 0, 0.4331]], "relaxed_in": "r²SCAN+U+rVV10 (U = 1 eV on V)", "starting_structure": "a calculated one, made by putting other elements into a structure from the Materials Project or the Crystallography Open Database and relaxing it with the learned potential PET-OMat"}, "ground_state": {"method": "r²SCAN+U+rVV10", "program": "dft", "energy_above_hull_meV_per_atom": 0, "magnetic_order": "antiferromagnetic"}, "notes_on_the_results": {"notes": ["Electrons: 18.4 mₑ along b, 23.5 along a and 2400 normal to the ab plane, with a harmonic mean of 30.8. Their density-of-states mass, with all bands and valleys, is 14.2 mₑ. At the edge's own wavevector, the next band of its spin lies 0.08 eV higher. Among the states within 0.1 eV of the edge, that vertical distance falls to zero.", "The gap of these bands, 1.68 eV, is well under HSE06's, 3.01, but HSE06 can overstate the gaps of such compounds, so either may be the nearer.", "The magnetic cell is twice as large as the crystal's primitive cell. That folds the bands, so the next band can be the same one, brought from another wavevector."], "on_the_method": {"known_error": "We have no test on magnets or on bands as narrow as its electrons' and holes', whose masses depend strongly on the functional and the U, and whose real carriers often hop as small polarons."}}, "run_times": {"this_property": ["r²SCAN+U+rVV10 single point with band energies, 4 runs (18 atoms, 100 k-points, spin-polarised): from 28 s (bands at 42 k-points) to 49 s (bands at 320 k-points) on 16 vCPUs (AMD EPYC), summing to 2.8 min.", "BoltzTraP2, band interpolation and Boltzmann transport (18 atoms, 10 bands, 269 irreducible k-points): 4 s on 4 vCPUs (AMD EPYC).", "Together these used 45 vCPU-minutes."]}}